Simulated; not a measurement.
{"formula": "K3TlBi2Se6", "space_group": "C2/m", "property": "Bader charges", "method": {"name": "r²SCAN+rVV10, with Bader's analysis of the density", "program": "our DFT code", "known_error": "In our tests on over 100 crystals, our DFT code's and VASP's mean charges of an element differed by 0.01 e in the median, and by about 0.3 e at most, in perchlorates, where our DFT code's match a calculation with all the electrons."}, "notes": ["A Bader charge is not an oxidation state: in a salt it's usually smaller, and in an alloy it also counts how the atoms share the space.", "Our own script averages the atoms' charges, and gives any maximum of the density on a bond between two like atoms of a non-metal or metalloid to those atoms.", "The values leave out spin–orbit coupling.", "The remaining notes are on the crystal's structure and ground state.", "Without spin–orbit coupling, a narrow gap in r²SCAN+rVV10 of a compound of Sb, Te, Hg or Tl can be too wide as well as too narrow."], "structure": {"cell": {"a": 7.32, "b": 12.682, "c": 8.011, "beta": 107.73}, "sites": [["K", "2a", 0, 0, 0], ["K", "4g", 0, 0.3309, 0], ["Tl", "2d", 0, 0.5, 0.5], ["Bi", "4h", 0, 0.1664, 0.5], ["Se", "4i", 0.2455, 0, 0.713], ["Se", "8j", 0.2336, 0.337, 0.7123]], "relaxed_in": "r²SCAN+rVV10", "starting_structure": "a calculated one from the Alexandria database"}, "values": {"mean_charges_e": {"K": 0.79, "Tl": 0.88, "Bi": 1.19, "Se": -0.94}, "mean_basin_volumes_Å3": {"K": 21.6, "Tl": 21.8, "Bi": 23.9, "Se": 36.6}}, "ground_state": {"method": "r²SCAN+rVV10", "program": "our DFT code", "energy_above_hull_meV_per_atom": 35, "magnetic_order": "none"}, "run_times": {"this_property": ["Our DFT code, r²SCAN+rVV10 single point with Bader charges (12 atoms, 108 k-points): 12 s on 16 vCPUs (Intel Xeon)."]}}